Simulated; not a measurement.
{"formula": "In2O3", "crystal": "In2O3", "space_group": "Ia-3", "property": "how much a point defect lowers the lattice thermal conductivity", "of": {"defect": "Mo on In's site", "site": "24d (0.2838, 0, 0.25)", "charge": 2, "unpaired_electrons": 1, "guest's_distance_from_that_site_in_r²SCAN_Å": 0.05, "masses_amu": {"Mo": 96.0, "In": 114.8}, "1e20_per_cm3_as_percent_of_the_atoms": 0.13}, "series": ["Defects on In's site in In2O3, at a charge of +2, as scatterers of heat", "Mo on In's site in In2O3, at each charge, as a scatterer of heat", "Mo on In's site in different crystals, at a charge of +2, as a scatterer of heat"], "method": {"programs": "VASP 6.6.1 for the forces, phono3py 4.13 for three-phonon scattering and the Boltzmann equation, FourPhonon 1.3 for four-phonon scattering, and our own scripts for the sum over the three lowest branches, isotope scattering (by Tamura's formula), relaxations, force constants and T-matrix", "steps": ["The defect's spin and starting structure were taken from a separate search of ours in VASP, among several structures. By that search's energies in r²SCAN, set against HSE06's band edges, this is its stable charge for Fermi levels from 1.79 to 2.43 eV above the valence-band top, in a gap of 2.61 eV.", "It was relaxed in r²SCAN in supercells of 80 and 160 sites, and from r²SCAN's structure in HSE06 and in PBEsol in 80, each at that method's own lattice constants, in a uniform background charge, with its spin held. Its distances and stretching constants are given for the large supercell in r²SCAN, and for the small one in the other two. ", "In each of those, force constants were calculated for the guest and its first neighbours, and for any far-moved or spin-bearing atoms and their neighbours, by moves of ±0.02 Å, with symmetry used for equivalent atoms. In r²SCAN's small supercell that was done for the nearest 15 atoms, out to about the second neighbours, and every method takes the outer ones' part from there. HSE06 and PBEsol take the change from the small supercell to the large one from r²SCAN. Further out, to about 9 Å, the change in the force constants comes from the defect's strain and the pure crystal's third-order constants.", "Each phonon's rate of scattering is the T-matrix's, which holds to all orders for one defect in an endless crystal (after Mingo and others, 2010). It's averaged over the defect's orientations, multiplied by the concentration, and added to the phonon's other rates. A rate that is given for a frequency is a weighted mean over the phonons within about 12% of it, each scaled to it as the fourth power (or within about 20% and as the square, for the pure crystal's). So near a sharp resonance it can be far from the rate at that very frequency. Mass and bonds interfere, so their separate parts don't add up to the whole. A resonance here is a frequency at which one scattering channel's phase shift rises through an odd multiple of π/2, where that channel scatters as strongly as it can. It may be sharp or very broad, and is counted only if the shift goes on by at least 0.1π before it falls back. The shifts are found with the crystal's spectrum smoothed over about 0.2% of its highest frequency, so a resonance that needs a sharper feature of that spectrum, such as a flat band's edge, isn't counted. In 200 tests on coarser grids of frequencies and wavevectors, 96% gave the same result within 3%. In the others the lowest resonance moved by up to 60%, or was found on only one grid.", "The pure crystal was relaxed in each method, at 0 K and with no thermal expansion. HSE06's was relaxed in r²SCAN with the hybrid's change in the forces and stress added, as found in a supercell of 80 atoms.", "Its harmonic force constants come from moving each atom by ±0.02 Å, in r²SCAN in a supercell of 160 atoms. HSE06's and PBEsol's are those, plus the method's own difference from r²SCAN in 80 atoms. Each supercell has one k-point, away from Γ, and a cutoff of 420 eV. The dipoles' long-range part has VASP's Born charges in PBEsol, and the electronic permittivity in r²SCAN from our DFT code. It's multiplied by 1.06 in HSE06 and 0.88 in PBEsol, as fitted to their distant force constants.", "Its third- and fourth-order constants were fitted to the forces in small, randomly shaken supercells, in r²SCAN and in PBEsol. HSE06 has no fit of its own. It takes r²SCAN's, with the third order multiplied by 1.03, the ratio of the two methods' cubic forces in one shaken supercell.", "The conductivity is the lattice's alone, with three-phonon, four-phonon and natural isotope scattering, and is a mean over directions unless one is named. Relaxation times were summed over a mesh of 343 wavevectors, except in the three lowest branches, which our own script summed over 6,000 distinct ones that crowd towards Γ. There the three- and four-phonon rates are interpolated, with the three-phonon ones near Γ calculated on meshes two and four times as fine. For longer waves than were calculated, both are taken to fall as the square of the frequency. What the full solution of the Boltzmann equation adds to the relaxation times' result was taken from a mesh of 125 wavevectors, and the tunnelling between branches was added."], "known_error": "This method missed our pass mark against measurements at 300 K. For 11 impurities that give few free carriers, r²SCAN's added thermal resistivity is typically off by a factor of 1.6, either way, where the mark was 1.5. The worst three are off by 2.5 to 3, and the conductivity itself typically by 22%. Of 21 pairs of their samples that differ clearly, 15 are in the right order. A twelfth impurity gave no result. No oxide is in that check. It's much worse for dopants that give free carriers. For five in Si, 3C-SiC and GaN, the measured added resistivity is typically four times r²SCAN's, and can be far more, probably because the carriers' own scattering is left out. So these values aren't those of a crystal with that many free carriers. The change in the force constants is cut off beyond the nearest atoms, in every method alike. Against r²SCAN's own forces for a frozen sound wave, on ten dopants, that put the bonds' part of the scattering off by about 10% in the middle of the acoustic band, and by a typical factor of 1.5 (2.7 at worst) at the lowest frequencies tested, either way. Against published calculations of 12 defects, r²SCAN's added resistivity is within 40% for nine. For three shallow dopants it's about two to four times smaller than theirs, which we haven't explained."}, "results": {"r²SCAN": {"mean_conductivity_at_300_K_without_free_carriers_W_per_m_K": {"pure": 12.9, "1e17 per cm³": 12.9, "1e18 per cm³": 12.9, "1e19 per cm³": 12.7, "1e20 per cm³": 11.6, "1e21 per cm³": 7.88}, "defects_per_cm3_that_lower_it_by": {"a tenth": 1e+20, "half": "over 1e21"}, "with_1e20_defects_per_cm3": {"fall_at_300_K_percent": 10, "added_thermal_resistivity_at_300_K_m_K_per_kW": 8.6, "conductivity_at_300_K_with_part_of_the_scattering_W_per_m_K": {"the change of mass alone": 12.8, "the change of the bonds alone": 11.6}, "other_conductivities_W_per_m_K": {"at 200 K": {"pure": 22.4, "with_defects": 18.8}, "at 400 K": {"pure": 9.29, "with_defects": 8.62}, "at 600 K": {"pure": 6.12, "with_defects": 5.85}, "with boundaries that limit free paths to 20 nm, at 300 K": {"pure": 3.85, "with_defects": 3.48}, "with boundaries that limit free paths to 100 nm, at 300 K": {"pure": 6.41, "with_defects": 5.66}, "with boundaries that limit free paths to 1000 nm, at 300 K": {"pure": 10.1, "with_defects": 8.99}}, "below_which_half_of_the_heat_is_carried_by_relaxation_times_at_300_K": {"frequency_THz": {"pure": 1.6}, "free_path_nm": {"pure": 140}}, "mean_scattering_rates_of_phonons_at_300_K_per_ns": {"0.5 THz": {"by_the_defects": 0.026, "by_their_mass_alone": 0.00042, "by_their_bonds_alone": 0.025, "in_the_pure_crystal": 4.0}, "1 THz": {"by_the_defects": 0.38, "by_their_mass_alone": 0.0067, "by_their_bonds_alone": 0.38, "in_the_pure_crystal": 14}, "1.5 THz": {"by_the_defects": 1.9, "by_their_mass_alone": 0.036, "by_their_bonds_alone": 1.9, "in_the_pure_crystal": 30}, "2 THz": {"by_the_defects": 6.9, "by_their_mass_alone": 0.12, "by_their_bonds_alone": 7.0, "in_the_pure_crystal": 52}, "3 THz": {"by_the_defects": 57, "by_their_mass_alone": 0.86, "by_their_bonds_alone": 57, "in_the_pure_crystal": 110}, "4 THz": {"by_the_defects": 69, "by_their_mass_alone": 3.3, "by_their_bonds_alone": 68, "in_the_pure_crystal": 190}}}, "lowest_resonance": "none up to 4.8 THz, below which over 90% of the pure crystal's heat is carried", "the_guest's_neighbours": [{"to": "2 O", "distance_Å": 1.89, "stretching_constant_eV_per_Å2": 11.0}, {"to": "2 O", "distance_Å": 1.94, "stretching_constant_eV_per_Å2": 10.9}, {"to": "2 O", "distance_Å": 2.19, "stretching_constant_eV_per_Å2": 1.4}], "In's_neighbours_in_the_pure_crystal": [{"to": "2 O", "distance_Å": 2.14, "stretching_constant_eV_per_Å2": 6.1}, {"to": "2 O", "distance_Å": 2.21, "stretching_constant_eV_per_Å2": 3.6}, {"to": "2 O", "distance_Å": 2.23, "stretching_constant_eV_per_Å2": 3.3}], "principal_stiffnesses_against_moving_that_atom_alone_eV_per_Å2": {"Mo": [28.1, 31.2, 33.8], "In in the pure crystal": [12.9, 16.6, 19.3]}}, "HSE06": {"mean_conductivity_at_300_K_without_free_carriers_W_per_m_K": {"pure": 12.3, "1e17 per cm³": 12.3, "1e18 per cm³": 12.3, "1e19 per cm³": 12.1, "1e20 per cm³": 11.0, "1e21 per cm³": 7.33}, "defects_per_cm3_that_lower_it_by": {"a tenth": 8.9e+19, "half": "over 1e21"}, "with_1e20_defects_per_cm3": {"fall_at_300_K_percent": 11, "added_thermal_resistivity_at_300_K_m_K_per_kW": 9.9, "conductivity_at_300_K_with_part_of_the_scattering_W_per_m_K": {"the change of mass alone": 12.3, "the change of the bonds alone": 10.9}, "other_conductivities_W_per_m_K": {"at 200 K": {"pure": 21.1, "with_defects": 17.5}, "at 400 K": {"pure": 8.93, "with_defects": 8.22}, "at 600 K": {"pure": 5.99, "with_defects": 5.69}, "with boundaries that limit free paths to 20 nm, at 300 K": {"pure": 3.85, "with_defects": 3.44}, "with boundaries that limit free paths to 100 nm, at 300 K": {"pure": 6.29, "with_defects": 5.49}, "with boundaries that limit free paths to 1000 nm, at 300 K": {"pure": 9.77, "with_defects": 8.56}}, "below_which_half_of_the_heat_is_carried_by_relaxation_times_at_300_K": {"frequency_THz": {"pure": 1.6}, "free_path_nm": {"pure": 130}}, "mean_scattering_rates_of_phonons_at_300_K_per_ns": {"0.5 THz": {"by_the_defects": 0.029, "by_their_mass_alone": 0.0004, "by_their_bonds_alone": 0.029, "in_the_pure_crystal": 4.2}, "1 THz": {"by_the_defects": 0.44, "by_their_mass_alone": 0.0063, "by_their_bonds_alone": 0.44, "in_the_pure_crystal": 14}, "1.5 THz": {"by_the_defects": 2.2, "by_their_mass_alone": 0.033, "by_their_bonds_alone": 2.2, "in_the_pure_crystal": 32}, "2 THz": {"by_the_defects": 7.8, "by_their_mass_alone": 0.12, "by_their_bonds_alone": 7.9, "in_the_pure_crystal": 55}, "3 THz": {"by_the_defects": 73, "by_their_mass_alone": 0.83, "by_their_bonds_alone": 73, "in_the_pure_crystal": 120}, "4 THz": {"by_the_defects": 79, "by_their_mass_alone": 3.4, "by_their_bonds_alone": 79, "in_the_pure_crystal": 210}}}, "lowest_resonance": "none up to 4.8 THz, below which over 90% of the pure crystal's heat is carried", "the_guest's_neighbours": [{"to": "2 O", "distance_Å": 1.87, "stretching_constant_eV_per_Å2": 11.0}, {"to": "2 O", "distance_Å": 1.93, "stretching_constant_eV_per_Å2": 10.7}, {"to": "2 O", "distance_Å": 2.19, "stretching_constant_eV_per_Å2": 1.2}], "In's_neighbours_in_the_pure_crystal": [{"to": "2 O", "distance_Å": 2.13, "stretching_constant_eV_per_Å2": 5.9}, {"to": "2 O", "distance_Å": 2.21, "stretching_constant_eV_per_Å2": 3.4}, {"to": "2 O", "distance_Å": 2.22, "stretching_constant_eV_per_Å2": 3.3}], "principal_stiffnesses_against_moving_that_atom_alone_eV_per_Å2": {"Mo": [29.4, 32.9, 35.3], "In in the pure crystal": [12.9, 16.7, 19.6]}}, "PBEsol": {"mean_conductivity_at_300_K_without_free_carriers_W_per_m_K": {"pure": 12.2, "1e17 per cm³": 12.2, "1e18 per cm³": 12.2, "1e19 per cm³": 12.0, "1e20 per cm³": 10.7, "1e21 per cm³": 6.96}, "defects_per_cm3_that_lower_it_by": {"a tenth": 7.8e+19, "half": "over 1e21"}, "with_1e20_defects_per_cm3": {"fall_at_300_K_percent": 12, "added_thermal_resistivity_at_300_K_m_K_per_kW": 11, "conductivity_at_300_K_with_part_of_the_scattering_W_per_m_K": {"the change of mass alone": 12.2, "the change of the bonds alone": 10.7}, "other_conductivities_W_per_m_K": {"at 200 K": {"pure": 21.1, "with_defects": 17.1}, "at 400 K": {"pure": 8.81, "with_defects": 8.03}, "at 600 K": {"pure": 5.85, "with_defects": 5.52}, "with boundaries that limit free paths to 20 nm, at 300 K": {"pure": 3.67, "with_defects": 3.26}, "with boundaries that limit free paths to 100 nm, at 300 K": {"pure": 6.1, "with_defects": 5.25}, "with boundaries that limit free paths to 1000 nm, at 300 K": {"pure": 9.62, "with_defects": 8.3}}, "below_which_half_of_the_heat_is_carried_by_relaxation_times_at_300_K": {"frequency_THz": {"pure": 1.5}, "free_path_nm": {"pure": 130}}, "mean_scattering_rates_of_phonons_at_300_K_per_ns": {"0.5 THz": {"by_the_defects": 0.038, "by_their_mass_alone": 0.00046, "by_their_bonds_alone": 0.038, "in_the_pure_crystal": 4.2}, "1 THz": {"by_the_defects": 0.61, "by_their_mass_alone": 0.0074, "by_their_bonds_alone": 0.6, "in_the_pure_crystal": 14}, "1.5 THz": {"by_the_defects": 3.1, "by_their_mass_alone": 0.039, "by_their_bonds_alone": 3.1, "in_the_pure_crystal": 31}, "2 THz": {"by_the_defects": 12, "by_their_mass_alone": 0.14, "by_their_bonds_alone": 12, "in_the_pure_crystal": 56}, "3 THz": {"by_the_defects": 74, "by_their_mass_alone": 0.98, "by_their_bonds_alone": 75, "in_the_pure_crystal": 120}, "4 THz": {"by_the_defects": 77, "by_their_mass_alone": 3.3, "by_their_bonds_alone": 76, "in_the_pure_crystal": 190}}}, "lowest_resonance": "none up to 4.6 THz, below which over 90% of the pure crystal's heat is carried", "the_guest's_neighbours": [{"to": "2 O", "distance_Å": 1.88, "stretching_constant_eV_per_Å2": 10.9}, {"to": "2 O", "distance_Å": 1.94, "stretching_constant_eV_per_Å2": 10.1}, {"to": "2 O", "distance_Å": 2.18, "stretching_constant_eV_per_Å2": 1.8}], "In's_neighbours_in_the_pure_crystal": [{"to": "2 O", "distance_Å": 2.14, "stretching_constant_eV_per_Å2": 5.8}, {"to": "2 O", "distance_Å": 2.21, "stretching_constant_eV_per_Å2": 3.5}, {"to": "2 O", "distance_Å": 2.23, "stretching_constant_eV_per_Å2": 3.3}], "principal_stiffnesses_against_moving_that_atom_alone_eV_per_Å2": {"Mo": [27.1, 30.3, 33.3], "In in the pure crystal": [12.3, 15.7, 18.3]}}}, "agreement": "At 300 K, 1e20 of these defects per cm³ lower the mean conductivity by 10% in r²SCAN, 11% in HSE06 and 12% in PBEsol. So the methods roughly agree on the added resistivity, whose largest value is 1.31 times the smallest. Beside that of the In that it replaces, the guest's mean stiffness is 91% higher in r²SCAN, 98% higher in HSE06 and 96% higher in PBEsol. In every method the change of the bonds alone scatters more than that of mass. None of them has a resonance in the range that was searched.", "structure": {"host": {"cell_in_Å": {"r²SCAN": {"a": 10.176}, "HSE06": {"a": 10.151}, "PBEsol": {"a": 10.17}}, "sites_in_r²SCAN": [["In", "8a", 0.0, 0.0, 0.0], ["In", "24d", 0.2838, 0.0, 0.25], ["O", "48e", 0.0954, 0.1402, 0.6321]], "starting_structure": "a measured one from the Crystallography Open Database"}, "the_guest's_place_in_r²SCAN_as_fractions_of_the_cell": [0.278, 0.0, 0.25], "nearby_atoms_in_r²SCAN_in_Å_from_the_guest_with_x_along_a_and_y_in_the_plane_of_a_and_b": [["Mo", 0.0, 0.0, 0.0], ["O", 0.59, 1.17, -1.36], ["O", 0.58, -1.17, 1.36], ["O", -1.37, 0.9, 1.04], ["O", -1.37, -0.9, -1.04], ["O", 1.26, -1.37, -1.16], ["O", 1.26, 1.37, 1.16], ["In", -0.27, 2.22, 2.57], ["In", -0.27, -2.22, -2.57], ["In", 2.29, -0.05, -2.55], ["In", 2.29, 0.05, 2.55], ["In", 2.29, 2.56, -0.29], ["In", 2.29, -2.56, 0.29]]}, "notes": {"on all the methods": ["These values are for this defect alone, spread at random, with no clusters or precipitates. The higher concentrations may be far more than the crystal can dissolve.", "A charged defect comes with free carriers or with other defects that balance its charge, and their own scattering is left out, as is any heat that carriers conduct. For a shallow dopant, the free carriers can scatter more than the dopant does.", "The charge's pull on the ions is included only within the supercell. In 16 tests in r²SCAN, carrying it on to 11 Å by Coulomb's law typically raised the added resistivity by about 10% (from −4 to +21%), so it's probably a little low here, unless other charges screen that pull. The rates at the lowest frequencies typically rose by half, and at most nearly threefold, while some others fell. In 56 more tests it moved the lowest resonance by over 10% in about a tenth, and at most by a factor of two.", "Scattering by the defect's spin, or by its hopping between equivalent distortions, is left out.", "Spin–orbit coupling is left out.", "In r²SCAN, the added resistivity at 1e20 per cm³ changes by 3% without the finest mesh of wavevectors, by relaxation times, and by 0.36% if the second neighbours' own force constants come from the strain alone.", "The pure crystal's own force constants and scattering rates were calculated once beforehand, in 3,267 core-hours, which the runs below leave out.", "VASP prints its BRMIX warning once in a charged cell's first, rough run, since that starts from neutral atoms' density. That one is harmless."], "on PBEsol": ["Force constants that should be equal differ from their mean by up to 0.48 eV/Å², or 3.8% of a host atom's stiffness, so they are rough.", "Its highest filled level lies only 0.19 eV below the lowest empty one of that spin. The force constants are sensitive to that gap, and phonons may also scatter by exciting the electrons, which is left out."]}, "run_times": ["r²SCAN relaxation in VASP, 3 runs (80 to 160 atoms): 336 to 4,660 s each on 32 vCPUs (AMD EPYC).", "r²SCAN force constants in VASP, 11 runs (80 to 160 atoms): 1,584 to 10,035 s each on 32 vCPUs (AMD EPYC, Intel Xeon).", "the change in the force constants, and the supercell's stability, 4 runs: 2 to 3 s each on 4 vCPUs (AMD EPYC, Intel Xeon).", "the T-matrix, and the Boltzmann equation in phono3py, 3 runs: 207 to 266 s each on 16 vCPUs (AMD EPYC, Intel Xeon).", "the scattering's phase shifts, for any resonances, 3 runs: 95 to 113 s each on 16 vCPUs (AMD EPYC).", "HSE06 relaxation in VASP (80 atoms): 2,412 s on 32 vCPUs (AMD EPYC).", "HSE06 single point, with the orbitals' phases, in VASP (80 atoms): 826 s on 32 vCPUs (Intel Xeon).", "HSE06 force constants in VASP, 7 runs (80 atoms): 2,818 to 4,296 s each on 32 vCPUs (AMD EPYC, Intel Xeon).", "PBEsol relaxation in VASP (80 atoms): 551 s on 16 vCPUs (AMD EPYC).", "PBEsol force constants in VASP, 3 runs (80 atoms): 700 to 1,999 s each on 16 vCPUs (AMD EPYC)."]}